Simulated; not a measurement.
{"formula": "Na3PSe4", "space_group": "I-43m", "property": "surface energy and band edges", "of": {"face": "(1 0 0)", "termination": "2 Se, with Na3P at 1.28 Å beneath it as cut"}, "method": {"name": "r²SCAN on a slab, with HSE06 for the band edges that are marked so", "program": "dft", "known_error": "In our tests on ten faces, ionisation energies were on average 0.4 eV off in HSE06 and 0.8 in r²SCAN, and up to 1.1 and 1.7 too low (MgO), and seven faces' affinities 0.3 and 0.4 eV off on average, and up to 0.9 and 1.2; the surface energy is untested."}, "notes": ["The cut breaks 22.5 Na–Se (2.98 to 3.59 Å) bonds per nm², for the two new faces together.", "The slab is bare and stoichiometric. A learned potential (PET-OMat) chose its cut and starting positions, from which r²SCAN relaxed it, with its middle held. A reconstruction may have been missed.", "The remaining notes are on the crystal's structure and ground state.", "The gap in r²SCAN is typically 20 to 30% too narrow, by our tests."], "structure": {"cell": {"a": 7.306}, "sites": [["Na", "6b", 0, 0.5, 0.5], ["P", "2a", 0, 0, 0], ["Se", "8c", 0.1758, 0.1758, 0.1758]], "relaxed_in": "r²SCAN", "starting_structure": "a calculated one from the Materials Project", "slab": {"atoms": 40, "thickness_A": 18.3, "surface_cell": {"a": 7.31, "b": 7.31, "gamma": 90.0}}}, "values": {"surface_energy_J_per_m2": 0.29, "ionisation_energy_eV": 5.62, "electron_affinity_eV": 4.08, "ionisation_energy_hse06_eV": 5.97, "electron_affinity_hse06_eV": 3.88, "gap_at_face_eV": 1.53, "tensile_surface_stress_averaged_over_directions_N_per_m": 0.7, "outer_atoms_move_out_from_slab_middle_A": {"Se": 0.1}}, "ground_state": {"method": "r²SCAN", "program": "dft", "energy_above_hull_meV_per_atom": 0, "magnetic_order": "none"}, "run_times": {"this_property": ["The learned potential PET-OMat, first guess at the structure, which DFT may not use (8 atoms): 18 s on 4 vCPUs (AMD EPYC).", "The learned potential PET-OMat, screening and relaxations of candidate slabs, 3 runs (at most 128 atoms): from 62 s (1 face) to 5.5 min (8 faces) on 16 vCPUs (AMD EPYC), summing to 9.1 min.", "r²SCAN relaxation in a fixed cell, 9 runs (cell with vacuum): from 13 s (24 atoms, 9 k-points, 4 steps) to 4.8 min (128 atoms, 4 k-points, 12 steps) on 16 vCPUs (AMD EPYC), summing to 15 min.", "r²SCAN single point, 9 runs: from 10 s (8 atoms, 63 k-points) to 2.3 min (8 atoms, 1,160 k-points) on 4 vCPUs (AMD EPYC), summing to 6.1 min.", "r²SCAN single point, 10 runs (cell with vacuum): from 22 s (48 atoms, 6 k-points) to 3.6 min (64 atoms, 40 k-points) on 16 vCPUs (AMD EPYC), summing to 19 min.", "r²SCAN single point with band energies, 3 runs (cell with vacuum): from 23 s (40 atoms, 9 k-points, bands at 10 k-points) to 5.4 min (128 atoms, 8 k-points, bands at 10 k-points) on 16 vCPUs (AMD EPYC), summing to 7.7 min.", "r²SCAN single point with band energies, 2 runs (8 atoms, bands at 1 k-point): 5 s (4×4×4 k-mesh) and 6 s (32 k-points) on 4 vCPUs (AMD EPYC).", "HSE06 single point (8 atoms, 4×4×4 k-mesh): 15 s on 16 vCPUs (AMD EPYC).", "HSE06 single point, 2 runs (4 k-points, cell with vacuum): 29 s (24 atoms) and 94 s (48 atoms) on 16 vCPUs.", "Together these used 15 vCPU-hours.", "These runs were for 5 cuts of its faces together."]}}